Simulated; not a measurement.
{"title": "Selective deposition: the packing of a layer of benzotriazole on amorphous SiO₂ with 4.1 OH per nm²", "series": [{"series": "Selective deposition: a layer of benzotriazole on each surface", "what_changes": "the surface"}, {"series": "Selective deposition: a layer of each inhibitor on amorphous SiO₂ with 4.1 OH per nm²", "what_changes": "the inhibitor"}], "layer": "a layer of C₆H₄N₃ from benzotriazole, held by N–Si bonds, in place of some of the face's OH", "equation": "benzotriazole + OH* → C₆H₄N₃* + H₂O", "notation": "A star marks what is bound to the surface.", "method": {"slab": "The slab was cut from a glass that the learned potential PET-MAD-S 1.6 quenched from the melt, and that r²SCAN+rVV10 relaxed to zero stress. Its lower part is held, and the cut bonds there are capped with H or OH. That potential chose which silanols to condense, and annealed the top, and r²SCAN+rVV10 then chose among several forms. For this record DFT relaxed all but the 34 held atoms of the slab's 101 (Si₂₉H₁₂O₆₀), in a periodic cell of 12.05 by 12.04 Å at 91° (1.45 nm²) that is 30 Å high.", "dft": "Plane-wave PAW DFT, with a cutoff of 540 eV (around which the plane waves fade out), the Γ point alone, Gaussian smearing of 0.01 eV and a dipole correction. Each gas is one molecule in a box, at the same cutoff. Structures were converged on r²SCAN+rVV10's own forces, nearly always to 0.04 eV/Å, and to 0.1 unless a doubt says otherwise, by our optimiser, in which a learned potential only chooses the next point. Each energy is then a single point with a search for lower electronic states, magnetic ones included. The values in HSE06-D3(BJ), optB88-vdW, rev-vdW-DF2 and ωB97M-V are such single points on r²SCAN+rVV10's structures, and not those methods' own minima or saddles.", "form": "Its form is the product of a first reaction on the clean face: condensation of its N–H with the face's O–H group. Our rule on r²SCAN+rVV10's rates picked it as the likeliest to last, of the forms that were calculated.", "search": "Molecules were added one at a time, from 333 starts in all, which the potential PET-MAD (PET-MAD-S 1.6, learned from r²SCAN without spin), with D3(BJ) added, relaxed and ranked. In that search each took the lowest site that was left, and the earlier ones kept theirs, though DFT may have preferred other sites at each coverage. The best were also annealed from 450 K with a second learned potential. At each listed coverage DFT took a few steps from the best few of each search, and relaxed the lowest. A lower packing may exist.", "lower_forms": "In r²SCAN+rVV10, the search for a precursor's reactions on this layer found the layer with a hole 0.20 eV lower. DFT relaxed each such form, in which molecules or protons have moved. The energies below are the lowest forms', but the structures, their other properties and the run times are the first search's."}, "known_errors": ["This method's transition states missed our check against measurements: r²SCAN+rVV10 put 18 of 19, mostly of small molecules on silicon and metals, lower against the gas than experiments do, and was off by 0.38 eV on average (76% of their mean size, or 3.7 decades in a rate at 250 °C), and rev-vdW-DF2 by 0.30 eV (59%). A second check judged r²SCAN+rVV10's mean errors by pass marks that we fixed beforehand. Its measurements are mostly of small molecules, and its desorptions mostly of weakly bound ones, near 200 K. The 55 free-energy barriers to desorption from metals were 22% off, mostly too high, which passes, but is no better than guessing one value for all (rev-vdW-DF2 was 30% off, mostly too low, and misses). Without Au and Ag r²SCAN+rVV10's error is 32%, which would miss. The 31 on bare oxides and graphite were 18% off, which passes (rev-vdW-DF2 was 29% off, and misses). The 20 prefactors of desorption were 1.5 decades off, mostly too high, which only just passes, but is no better than guessing one value for all. The 16 free-energy barriers to a first reaction on metals were 26% off, mostly too low, which misses (rev-vdW-DF2 was 26% off, mostly too low, and misses). The 14 free-energy barriers to a layer's decomposition on metals were 51% off, mostly too high, which misses, and is no better than guessing one value for all (rev-vdW-DF2 was 50% off, and misses). The worst was four times too high, in a perfect layer that left its fragments no free site, and 3 more layers gave no value. The 10 chances that a precursor reacts at a collision were 4.2 decades off, too high in 8, which misses, and is no better than guessing one value for all (rev-vdW-DF2 was 4.0 decades off, too high in 8, and misses). About half of those references are our estimates from the dose that saturates a face, whereas the calculation is for its best site. The 12 chances that H₂ or CH₄ reacts at a collision with a metal were 1.6 decades off, too high in 12, which passes (rev-vdW-DF2 was 1.0 decades off, too high in 10, and passes). The 43 full layers' densities were 27% off, which misses. On metals the outcome was right for 42 of 43 molecules that react on heating, and 18 of 27 that leave whole, which misses. Another 5 of its slowest cases hadn't ended. No rate was checked for a precursor of Mo, Ru or Hf, on a native oxide, or for any precursor on a layer.", "Of 30 random early layers that were searched again, twice as hard and from another seed, 28 (nine on conductors) were compared in r²SCAN+rVV10, as the other two had since been given another form. The full layer's count changed in 10 (36%), by one molecule in seven and by two in three, so its density is rough. At the same coverage the mean energy of adding moved by 0.05 eV on average (4% of its mean size), either way. The first molecule's moved by over 0.1 eV in five, and by 0.69 eV (32%) at most.", "This is one patch of 1.5 nm² of one glass, whose sites differ from each other and from other patches'. It has strained small rings, and hollows about 5 Å deep.", "Every molecule takes one form, that of the first on the clean face, and counts only if it lies about as close to the face as that. Later reactions, such as further bonds to the face or cross-links, are left out, as are the barriers to adding each molecule. The cell holds a whole number of molecules, so the density comes in steps of 0.69 per nm². A real layer has disorder and gaps that so small a cell can't show.", "Energies are electronic ones, extrapolated to no smearing, with no zero-point, thermal or entropy terms and no spin–orbit coupling. They hold for this slab and coverage, and the slab's size wasn't varied for this case.", "These are calculated steps on ideal slabs, and no forecast of whether or where a film grows, even where the methods agree. A rule that we built on such steps called 22 of 50 published cases of selective deposition rightly (44%), where always saying “no selectivity” gets 25.", "The SiO₂ slab isn't in its lowest form. The values here count from the slab as it was prepared, unless they say otherwise."], "coverages": {"about": "An energy of adding is the equation's, for each molecule that was added since the row before, and is negative where that is favourable. Heights are those of each molecule's top atom above the clean face's four highest heavy atoms. The hidden share and the widest opening (a circle's diameter) are of the molecules' van der Waals spheres, seen from straight above. The spacing is the mean distance to the nearest molecule's foot. Charges are Bader's, for each molecule's largest fragment. All but the energies are r²SCAN+rVV10's.", "in_order": [{"molecules": 0, "per_nm2": 0.0, "protons_on_the_face": {"O–H": 6}, "dipole_e_Å": -0.49, "levels_from_the_vacuum_eV": {"highest_filled": -8.16, "lowest_empty": -1.93}}, {"molecules": 1, "per_nm2": 0.7, "energy_of_adding_eV": {"r²SCAN+rVV10": 0.12, "rev-vdW-DF2": 0.11, "optB88-vdW": -0.05, "HSE06-D3(BJ)": 0.04, "ωB97M-V": 0.16}, "bonds_to_the_face": {"N–Si": {"for_each_molecule": 1.0, "mean_Å": 1.79}}, "hydrogen_bonds": {"the face's O–H to its N": {"for_each_molecule": 2.0, "mean_Å": 1.91}}, "heights_Å": [1.8], "spacing_Å": 12.0, "hidden_share": 0.28, "widest_opening_Å": 9.5, "charge_e": -0.77, "protons_on_the_face": {"O–H": 5}, "dipole_e_Å": -0.18, "levels_from_the_vacuum_eV": {"highest_filled": -6.42, "lowest_empty": -2.98}}, {"molecules": 2, "per_nm2": 1.4, "bonds_to_the_face": {"N–Si": {"for_each_molecule": 1.0, "mean_Å": 1.78}}, "hydrogen_bonds": {"the face's O–H to its N": {"for_each_molecule": 1.0, "mean_Å": 1.9}}, "heights_Å": [1.9, 3.3], "spacing_Å": 6.9, "hidden_share": 0.52, "widest_opening_Å": 5.0, "charge_e": -0.8, "protons_on_the_face": {"O–H": 4}, "dipole_e_Å": -0.26, "levels_from_the_vacuum_eV": {"highest_filled": -6.17, "lowest_empty": -3.02}}, {"molecules": 3, "per_nm2": 2.1, "is": "the full layer", "bonds_to_the_face": {"N–Si": {"for_each_molecule": 1.0, "mean_Å": 1.79}}, "hydrogen_bonds": {"the face's O–H to its N": {"for_each_molecule": 1.0, "mean_Å": 1.79}}, "heights_Å": [2.9, 3.6, 4.2], "spacing_Å": 4.5, "hidden_share": 0.64, "widest_opening_Å": 4.7, "charge_e": -0.79, "protons_on_the_face": {"O–H": 3}, "dipole_e_Å": 0.05, "levels_from_the_vacuum_eV": {"highest_filled": -5.72, "lowest_empty": -2.69}}, {"molecules": 4, "per_nm2": 2.8, "is": "one more than the full layer", "bonds_to_the_face": {"N–Si": {"for_each_molecule": 1.0, "mean_Å": 1.77}}, "hydrogen_bonds": {"the face's O–H to its N": {"for_each_molecule": 0.2, "mean_Å": 1.64}}, "heights_Å": [3.1, 3.5, 4.7, 5.3], "spacing_Å": 4.1, "hidden_share": 0.74, "widest_opening_Å": 3.9, "charge_e": -0.81, "protons_on_the_face": {"O–H": 2}, "dipole_e_Å": -0.08, "levels_from_the_vacuum_eV": {"highest_filled": -5.5, "lowest_empty": -2.6}}]}, "full_layer": {"criterion": "By our own criterion the layer is full once further molecules would each gain over 0.6 eV less than the first, on average. That includes 0.1 eV, as its first molecule lies deeper than in the separate calculation on the clean face. The rest is the least limit that we use.", "molecules": 3, "per_nm2": 2.1, "count_by_each_method_among_the_listed_coverages": {"r²SCAN+rVV10": 3, "rev-vdW-DF2": 3, "optB88-vdW": 3, "HSE06-D3(BJ)": 3, "ωB97M-V": 4}}, "values": [{"quantity": "the energy of adding the first molecule", "eV": {"r²SCAN+rVV10": 0.12, "rev-vdW-DF2": 0.11, "optB88-vdW": -0.05, "HSE06-D3(BJ)": 0.04, "ωB97M-V": 0.16}, "agreement": "The slab's 5 methods with dispersion disagree on the sign, and span 0.21 eV, or 175% of r²SCAN+rVV10's value."}, {"quantity": "the mean energy of adding a molecule, up to the full layer", "eV": {"r²SCAN+rVV10": 0.29, "rev-vdW-DF2": 0.26, "optB88-vdW": 0.1, "HSE06-D3(BJ)": 0.22, "ωB97M-V": 0.28}, "agreement": "The slab's 5 methods with dispersion agree on the sign, and span 0.19 eV, or 66% of r²SCAN+rVV10's value."}], "structure": {"about": "The full layer as r²SCAN+rVV10 relaxed it, in Å, without the hydrogens on carbon. The vacuum lies along +z.", "cell_in_the_plane": [[12.05, 0.0], [-0.18, 12.04]], "molecules": ["C 15.21 -0.17 17.99; C 15.75 0.89 17.21; C 15.00 1.57 16.29; C 13.66 1.16 16.14; N 12.70 1.62 15.31; N 11.65 0.83 15.59; N 11.84 -0.11 16.52; C 13.12 0.09 16.90; C 13.91 -0.59 17.85", "C 3.98 7.92 18.15; C 4.01 6.60 18.67; C 4.89 5.66 18.20; C 5.76 6.07 17.17; N 6.70 5.38 16.50; N 7.20 6.27 15.64; N 6.67 7.49 15.69; C 5.73 7.39 16.66; C 4.82 8.35 17.16", "C 11.96 2.16 19.24; C 13.28 2.68 19.32; C 13.72 3.70 18.52; C 12.79 4.24 17.62; N 12.91 5.24 16.72; N 11.71 5.30 16.15; N 10.81 4.41 16.61; C 11.47 3.72 17.54; C 11.04 2.65 18.36"], "atoms_of_the_face_that_they_are_bonded_to": "Si 10.32 0.71 14.42; Si 8.52 5.79 14.54; Si 11.33 6.56 14.94"}, "notes_on_the_results": {"doubts": ["At 200 °C, with the inhibitor at 100 Pa and what it gives off at 0.1 Pa, this layer's free energy is about 0.7 eV a cell above that of the clean face, by r²SCAN+rVV10 and a lone molecule's thermal terms. So it would fill only with more of the inhibitor, or less of that gas."]}, "run_times": ["search for a layer's packing with the learned potential PET-MAD and D3(BJ), 6 runs (114 to 179 atoms): 418 to 1,026 s each on 32 vCPUs (AMD EPYC).", "r²SCAN+rVV10 relaxation, with the learned potential PET-MAD choosing the steps, 3 runs (101 to 123 atoms): 21 to 143 s each on 16 vCPUs (AMD EPYC).", "r²SCAN+rVV10 single point, with a search for lower electronic states, 8 runs (101 to 156 atoms): 66 to 145 s each on 16 vCPUs (AMD EPYC, Intel Xeon).", "anneals by molecular dynamics, and relaxations with a learned potential, and not DFT, 5 runs (112 to 156 atoms): 116 to 142 s each on one shared H100.", "r²SCAN+rVV10 start of a relaxation, with the learned potential PET-MAD choosing the steps, 25 runs (112 to 156 atoms): 46 to 209 s each on 16 vCPUs (AMD EPYC, Intel Xeon).", "r²SCAN+rVV10 relaxation of a molecule in the DFT code, with the learned potential PET-MAD choosing the steps, 2 runs (3 to 14 atoms): 16 to 26 s each on 8 vCPUs (AMD EPYC).", "r²SCAN+rVV10 single point of a molecule in the DFT code, with a search for lower electronic states, 2 runs (3 to 14 atoms): 14 to 54 s each on 8 vCPUs (AMD EPYC).", "search for a layer's weakest molecule with the learned potential PET-MAD and D3(BJ) (140 atoms): 151 s on 16 vCPUs (AMD EPYC).", "rev-vdW-DF2 single point, with a search for lower electronic states, 6 runs (101 to 145 atoms): 34 to 59 s each on 16 vCPUs (AMD EPYC, Intel Xeon).", "optB88-vdW single point, with a search for lower electronic states, 6 runs (101 to 145 atoms): 52 to 59 s each on 16 vCPUs (AMD EPYC, Intel Xeon).", "HSE06-D3(BJ) single point, with a search for lower electronic states, 6 runs (101 to 145 atoms): 14 to 21 s each on one H200.", "ωB97M-V single point, with a search for lower electronic states, 4 runs (101 to 123 atoms): 29 to 36 s each on one H200.", "ωB97M-V single point, with a search for lower electronic states, 2 runs (134 to 145 atoms): 38 to 41 s each on one H100.", "rev-vdW-DF2 single point of a molecule in the DFT code, with a search for lower electronic states, 2 runs (3 to 14 atoms): 15 to 29 s each on 8 vCPUs (AMD EPYC).", "optB88-vdW single point of a molecule in the DFT code, with a search for lower electronic states, 2 runs (3 to 14 atoms): 17 to 32 s each on 8 vCPUs (AMD EPYC).", "HSE06-D3(BJ) single point of a molecule in the DFT code, with a search for lower electronic states, 2 runs (3 to 14 atoms): 17 to 41 s each on 8 vCPUs (AMD EPYC).", "ωB97M-V single point of a molecule in the DFT code, with a search for lower electronic states, 2 runs (3 to 14 atoms): 48 to 151 s each on 8 vCPUs (AMD EPYC)."]}